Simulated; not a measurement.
{"material": "amorphous SiO₂/largely crystalline HfO₂ with an oxide layer of 75% Al and 25% Te", "family": "dipole layers between amorphous silica and largely crystalline hafnia", "design": {"dopant": "Al", "codopant": "Te", "share": 25}, "added_cations_1e14_per_cm2": {"Al": 5.44, "Te": 1.81}, "method": "Learned potentials made this structure. NEP89 quenched the two films, and PET-MAD relaxed them, and then, with every mass set to 25 u, melted the middle of the stack at 5000 K, held it at 3200 K for 4.5 ps, cooled it to 1400 K in 9 ps and then to 100 K, and relaxed it. r²SCAN at 500 eV (PAW, Γ point, dipole correction) then relaxed it for up to 12 steps, towards 0.12 eV/Å. Atoms tagged 0 stayed where the potentials put them, and those tagged 2 moved as one body. The undoped stacks' and crystalline oxides' values were calculated beforehand in the DFT code, with the same PAW files. A threshold shift is the vacuum step of a blank, which is the same stack with a layer of HfO₂, less this stack's.", "check_against_measurements": "This method missed its check: for six elements, differences between mean shifts were 0.32 V off, where 0.25 was allowed and predicting no change gives 0.44. That supports a large change's direction, and not its size. The other quantities are unchecked. Measured with Al alone, in other stacks: +40 mV for each 10¹⁴/cm² (Suarez-Segovia et al., IEEE Electron Device Letters), and +0.12 V for 0.56 nm of its oxide (Zheng et al., IEEE Transactions on Electron Devices, 2022). No measured shift was compared for Te.", "limits": "There is no silicon channel, gate metal or fixed charge, and the layer was put at the interface by hand. The potentials have no explicit long-range electrostatics. PET-MAD's energies favour large dipoles more than r²SCAN's do, so it probably exaggerates differences between layers. The slab's free faces can set its gap. The melt's height is fixed by an assumed volume for each oxide, which the added thickness mostly repeats.", "note": "This is one small glass. Its step scatters from glass to glass by 0.6 to 1.2 V, depending on the layer, so only the mean of many is a prediction. A state's shares are as the DFT code divides it among the atoms, and another division would give other shares.", "zero_of_the_shifts": "The blank only adds HfO₂ to HfO₂, which should shift nothing, yet its vacuum step lies 0.26 ± 0.05 V from that of the stack with no layer, for an unknown cause. So the zero of these shifts is unsure by about that much, and those from the blank were mostly more negative than the measured ones. This layer's mean shift is negative from the blank and positive from the stack with no layer, so the calculation doesn't show which way it moves a threshold.", "threshold_shift_of_all_cells_V": {"mean": -0.056, "standard_error": 0.079, "cells": 127, "mean_from_the_stack_with_no_layer": 0.21}, "r2SCAN": {"vacuum_step_hafnia_less_silica_eV": -2.306, "slab_gap_eV": 3.143, "highest_filled_state_shares": {"O": 0.96, "Si": 0.02, "Hf": 0.0, "Te": 0.0, "Al": 0.02}, "lowest_empty_state_shares": {"O": 0.45, "Si": 0.03, "Hf": 0.07, "Te": 0.44, "Al": 0.0}, "threshold_shift_V": 0.889, "largest_force_left_eV_per_angstrom": 0.119, "dopants": {"Al": {"effective_coordination_number": 4.02, "oxygen_bond_angstrom": 1.778, "share_of_its_oxygens_on_Si": 0.83, "share_of_its_oxygens_on_Hf": 0.26}, "Te": {"effective_coordination_number": 3.28, "oxygen_bond_angstrom": 1.946, "share_of_its_oxygens_on_Si": 0.57, "share_of_its_oxygens_on_Hf": 0.57}}, "Si_O_Si_bridges": 35, "oxygens_on_one_Si": 27, "O_O_bonds": 0}, "structure_from_the_learned_potentials": {"cell_angstrom": [10.5, 10.5, 29.0], "elements": "O O O O O O Si O O O O O Si Si O O Si O O Si O O Si Si O O O Si O Si Si O O O O O Si O O O Si O O Si Si Si O Si Si Si Si Si O O Si Si O O O O O Si O O Si O O O O O O O Hf O Hf Hf O Hf Hf Hf O Hf O O O O O O O Hf Hf O Hf Hf O O O O Hf O O O Hf O O O O Hf O O O O O Hf O O O Hf Hf Hf O Hf O O O Hf Hf O O O O O O O O O O Hf Hf O O O Hf O Te O Al Al O O O O Te O O Al O O O Al O Al O Al O", "tags": "110111010000111101000011111101010110011010100010111110011111100110000001211121212222122121212111212211212112111221112111122221221122122221211122111111111111111111111", "positions_angstrom": [[6.556, 3.735, 11.02], [2.782, 2.752, 12.719], [5.738, 10.232, 6.329], [1.989, 5.096, 16.969], [9.371, 1.308, 16.178], [4.6, 2.122, 10.075], [6.43, 6.566, 7.558], [9.24, 5.034, 13.553], [1.25, 0.537, 7.443], [0.655, 1.933, 5.322], [3.642, 8.702, 6.768], [6.142, 5.999, 9.079], [2.045, 5.835, 15.501], [5.112, 6.854, 10.048], [10.042, 1.338, 9.128], [5.596, 8.197, 10.758], [0.728, 7.141, 7.959], [2.165, 1.85, 9.525], [9.621, 7.134, 5.412], [8.644, 1.46, 8.297], [10.139, 5.967, 7.716], [3.02, 0.403, 5.65], [9.657, 5.276, 15.052], [8.76, 1.716, 13.16], [8.082, 8.624, 11.226], [9.292, 4.247, 10.83], [1.282, 5.613, 11.588], [0.549, 1.519, 16.281], [0.461, 9.756, 5.217], [6.665, 9.331, 11.171], [0.999, 1.764, 8.479], [4.706, 5.742, 11.143], [2.16, 6.698, 7.306], [0.868, 7.364, 9.564], [5.164, 4.166, 13.138], [4.944, 6.432, 6.843], [1.363, 0.512, 5.826], [7.802, 2.539, 9.214], [8.602, 0.181, 13.625], [7.773, 0.113, 8.071], [3.562, 1.001, 9.644], [8.379, 9.39, 5.9], [0.596, 2.202, 17.784], [7.14, 9.61, 6.957], [4.124, 10.233, 6.707], [3.674, 7.267, 7.478], [5.233, 1.61, 12.66], [10.28, 2.947, 6.307], [0.914, 7.144, 11.178], [7.465, 9.682, 14.281], [2.489, 9.799, 12.115], [8.104, 3.256, 10.636], [8.186, 9.504, 15.923], [0.056, 8.493, 7.363], [9.87, 8.713, 5.91], [4.26, 2.829, 13.307], [8.015, 1.974, 11.714], [9.861, 6.97, 11.882], [0.528, 6.097, 15.035], [1.79, 8.338, 11.821], [10.336, 10.178, 18.432], [9.252, 5.818, 6.36], [8.962, 2.128, 6.845], [3.62, 9.691, 13.29], [5.89, 4.987, 11.95], [9.746, 4.379, 5.716], [3.961, 7.389, 9.074], [6.796, 8.162, 7.621], [7.65, 5.815, 6.765], [4.055, 0.388, 8.2], [0.745, 3.134, 7.622], [3.239, 10.326, 10.738], [5.271, 6.69, 22.253], [8.542, 3.83, 18.687], [3.269, 3.347, 16.163], [7.412, 7.67, 16.351], [5.27, 2.806, 23.726], [7.139, 7.912, 19.564], [3.52, 4.102, 23.356], [1.885, 0.408, 18.436], [1.771, 2.807, 23.729], [7.022, 9.353, 23.354], [0.021, 0.323, 21.968], [7.02, 2.852, 21.772], [6.407, 9.674, 12.776], [5.273, 8.058, 23.724], [5.27, 10.498, 23.778], [4.257, 2.279, 14.844], [3.519, 2.851, 21.771], [9.199, 5.808, 18.3], [3.521, 9.352, 23.354], [8.858, 6.748, 20.112], [7.018, 4.102, 23.356], [10.396, 2.856, 19.578], [5.279, 1.605, 20.128], [0.338, 4.731, 19.215], [3.521, 0.324, 21.964], [8.819, 1.727, 20.174], [8.769, 6.688, 22.254], [0.024, 8.103, 21.768], [1.928, 6.881, 20.134], [2.863, 4.727, 14.712], [0.021, 9.35, 23.355], [1.78, 1.865, 20.068], [3.522, 5.575, 21.967], [7.008, 6.239, 18.195], [1.668, 9.456, 19.935], [1.77, 6.688, 22.252], [1.377, 2.319, 15.147], [9.725, 3.859, 15.917], [5.621, 4.031, 19.408], [8.771, 8.057, 23.725], [8.77, 10.499, 23.783], [7.038, 2.58, 19.576], [8.624, 6.026, 16.1], [2.69, 7.338, 15.441], [0.022, 2.85, 21.774], [8.354, 10.2, 17.85], [10.364, 8.466, 19.574], [3.761, 2.93, 19.645], [8.451, 9.427, 19.857], [5.272, 1.439, 22.253], [3.522, 8.102, 21.769], [1.77, 5.248, 23.779], [5.27, 5.248, 23.781], [5.042, 5.595, 18.22], [1.77, 1.438, 22.256], [8.772, 2.808, 23.729], [6.423, 0.202, 10.427], [7.319, 1.437, 17.903], [8.767, 5.248, 23.782], [7.019, 5.574, 21.966], [0.432, 6.973, 18.193], [7.024, 8.103, 21.768], [1.77, 8.057, 23.723], [7.023, 0.326, 21.966], [1.772, 10.498, 23.781], [3.338, 8.276, 19.723], [0.02, 4.102, 23.358], [1.403, 0.168, 16.487], [3.526, 9.694, 18.26], [5.201, 7.178, 20.028], [8.773, 1.44, 22.257], [0.018, 5.575, 21.968], [3.943, 8.394, 16.401], [4.856, 4.333, 16.782], [10.143, 5.158, 12.041], [5.982, 1.773, 11.009], [6.056, 10.239, 15.0], [1.382, 0.316, 12.667], [3.241, 4.805, 19.158], [7.062, 6.014, 12.269], [8.095, 2.793, 16.125], [6.55, 9.012, 17.976], [7.784, 8.019, 14.112], [1.377, 1.914, 13.313], [10.202, 2.373, 13.06], [5.42, 7.162, 16.231], [7.81, 2.546, 14.264], [1.736, 5.748, 18.667], [3.536, 7.172, 17.944], [5.071, 0.047, 13.564], [3.254, 2.091, 17.893], [8.192, 7.356, 12.414], [8.761, 7.938, 17.915]]}, "structure_after_r2SCAN": {"cell_angstrom": [10.5, 10.5, 29.0], "elements": "O O O O O O Si O O O O O Si Si O O Si O O Si O O Si Si O O O Si O Si Si O O O O O Si O O O Si O O Si Si Si O Si Si Si Si Si O O Si Si O O O O O Si O O Si O O O O O O O Hf O Hf Hf O Hf Hf Hf O Hf O O O O O O O Hf Hf O Hf Hf O O O O Hf O O O Hf O O O O Hf O O O O O Hf O O O Hf Hf Hf O Hf O O O Hf Hf O O O O O O O O O O Hf Hf O O O Hf O Te O Al Al O O O O Te O O Al O O O Al O Al O Al O", "tags": "110111010000111101000011111101010110011010100010111110011111100110000001211121212222122121212111212211212112111221112111122221221122122221211122111111111111111111111", "positions_angstrom": [[6.708, 3.724, 11.007], [3.096, 2.652, 12.685], [5.738, 10.232, 6.329], [2.493, 5.051, 16.954], [9.89, 1.234, 16.191], [4.691, 2.08, 10.06], [6.43, 6.566, 7.558], [9.64, 4.926, 13.531], [1.25, 0.537, 7.443], [0.655, 1.933, 5.322], [3.642, 8.702, 6.768], [6.142, 5.999, 9.079], [2.511, 5.76, 15.471], [5.141, 6.868, 10.048], [10.044, 1.345, 9.134], [5.666, 8.216, 10.726], [0.728, 7.141, 7.959], [2.184, 1.835, 9.522], [9.621, 7.134, 5.412], [8.644, 1.46, 8.297], [10.139, 5.967, 7.716], [3.02, 0.403, 5.65], [10.121, 5.202, 15.0], [9.087, 1.662, 13.086], [8.225, 8.458, 11.069], [9.453, 4.244, 10.762], [1.506, 5.573, 11.466], [1.064, 1.45, 16.259], [0.461, 9.756, 5.217], [6.852, 9.25, 11.103], [0.999, 1.764, 8.479], [4.856, 5.77, 11.207], [2.16, 6.698, 7.306], [0.924, 7.39, 9.552], [5.417, 4.107, 13.128], [4.944, 6.432, 6.843], [1.363, 0.512, 5.826], [7.811, 2.515, 9.244], [8.918, 0.117, 13.515], [7.773, 0.113, 8.071], [3.595, 1.005, 9.64], [8.379, 9.39, 5.9], [1.169, 2.168, 17.747], [7.14, 9.61, 6.957], [4.124, 10.233, 6.707], [3.674, 7.267, 7.478], [5.527, 1.533, 12.604], [10.28, 2.947, 6.307], [1.11, 7.116, 11.137], [7.805, 9.622, 14.21], [2.729, 9.718, 12.133], [8.254, 3.253, 10.631], [8.595, 9.484, 15.845], [0.056, 8.493, 7.363], [9.87, 8.713, 5.91], [4.567, 2.739, 13.277], [8.272, 1.991, 11.707], [10.088, 6.918, 11.888], [0.996, 6.015, 14.996], [2.022, 8.269, 11.802], [10.938, 10.135, 18.382], [9.252, 5.818, 6.36], [8.962, 2.128, 6.845], [3.951, 9.591, 13.211], [6.07, 4.978, 11.94], [9.746, 4.379, 5.716], [3.961, 7.389, 9.074], [6.796, 8.162, 7.621], [7.65, 5.815, 6.765], [4.055, 0.388, 8.2], [0.745, 3.134, 7.622], [3.334, 10.32, 10.73], [5.899, 6.678, 22.227], [9.147, 3.814, 18.694], [3.775, 3.308, 16.164], [7.93, 7.626, 16.304], [5.898, 2.794, 23.7], [7.732, 7.874, 19.526], [4.149, 4.09, 23.33], [2.489, 0.375, 18.393], [2.399, 2.795, 23.702], [7.65, 9.341, 23.328], [0.649, 0.311, 21.942], [7.649, 2.84, 21.746], [6.716, 9.567, 12.733], [5.901, 8.046, 23.698], [5.899, 10.487, 23.752], [4.629, 2.186, 14.816], [4.147, 2.84, 21.745], [9.793, 5.789, 18.261], [4.149, 9.341, 23.328], [9.469, 6.731, 20.071], [7.647, 4.09, 23.33], [11.01, 2.846, 19.552], [5.896, 1.586, 20.12], [0.94, 4.717, 19.194], [4.149, 0.312, 21.938], [9.447, 1.708, 20.158], [9.397, 6.677, 22.228], [0.652, 8.091, 21.741], [2.552, 6.844, 20.119], [3.306, 4.635, 14.688], [0.649, 9.338, 23.329], [2.388, 1.836, 20.042], [4.15, 5.563, 21.941], [7.595, 6.198, 18.172], [2.282, 9.434, 19.906], [2.398, 6.676, 22.226], [1.784, 2.279, 15.096], [10.202, 3.79, 15.874], [6.221, 3.979, 19.319], [9.399, 8.046, 23.699], [9.398, 10.487, 23.757], [7.662, 2.552, 19.548], [9.127, 5.973, 16.058], [3.186, 7.248, 15.424], [0.65, 2.838, 21.748], [8.942, 10.138, 17.779], [10.963, 8.457, 19.542], [4.377, 2.898, 19.615], [9.06, 9.383, 19.801], [5.9, 1.427, 22.227], [4.15, 8.09, 21.743], [2.399, 5.236, 23.753], [5.898, 5.236, 23.754], [5.62, 5.557, 18.159], [2.399, 1.427, 22.229], [9.4, 2.796, 23.702], [6.646, 0.161, 10.425], [7.89, 1.361, 17.924], [9.395, 5.236, 23.756], [7.648, 5.563, 21.94], [1.024, 6.965, 18.188], [7.652, 8.091, 21.742], [2.398, 8.045, 23.697], [7.651, 0.315, 21.94], [2.4, 10.486, 23.755], [3.943, 8.239, 19.694], [0.648, 4.09, 23.332], [1.985, 0.141, 16.453], [4.113, 9.628, 18.19], [5.797, 7.138, 20.002], [9.401, 1.428, 22.231], [0.647, 5.563, 21.942], [4.432, 8.316, 16.362], [5.378, 4.3, 16.724], [10.396, 5.093, 11.953], [6.128, 1.732, 10.897], [6.406, 10.173, 14.946], [1.657, 0.197, 12.808], [3.834, 4.764, 19.123], [7.279, 5.953, 12.294], [8.602, 2.719, 16.106], [7.123, 8.957, 17.964], [8.138, 7.964, 14.064], [1.695, 1.843, 13.3], [10.533, 2.304, 12.984], [5.932, 7.113, 16.26], [8.212, 2.438, 14.296], [2.339, 5.738, 18.645], [4.05, 7.108, 17.922], [5.389, -0.035, 13.511], [3.846, 2.042, 17.885], [8.41, 7.29, 12.343], [9.342, 7.908, 17.82]]}, "run_times": ["melt and quench of 2 cells with the learned potential PET-MAD, 64 runs (165 atoms): 1,908 to 4,987 s each on 4 vCPUs (AMD EPYC, Intel Xeon).", "r²SCAN relaxation, 128 runs (165 atoms): 108 to 736 s each on 16 vCPUs (AMD EPYC, Intel Xeon).", "HSE06 single point, 4 runs (165 atoms): 373 to 729 s each on 16 vCPUs (AMD EPYC, Intel Xeon)."]}